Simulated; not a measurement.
{"formula": "ScInCrF6", "space_group": "C2", "property": "Bader charges", "method": {"name": "r²SCAN+U (U = 1 eV on Cr), with Bader's analysis of the density", "program": "our DFT code", "known_error": "In our tests on over 100 crystals, our DFT code's and VASP's mean charges of an element differed by 0.01 e in the median, and by about 0.3 e at most, in perchlorates, where our DFT code's match a calculation with all the electrons."}, "notes": ["A Bader charge is not an oxidation state: in a salt it's usually smaller, and in an alloy it also counts how the atoms share the space.", "Our own script averages the atoms' charges, and gives any maximum of the density on a bond between two like atoms of a non-metal or metalloid to those atoms.", "The remaining notes are on the crystal's structure and ground state.", "In our tests on five chlorides and bromides, the gap in r²SCAN with a U was up to 1.5 eV too narrow. We have tested no fluoride, whose gap may be several eV too narrow.", "r²SCAN+U can choose the wrong magnetic order, or give one to a crystal that really has none."], "caution": "The crystal's structure or ground state is in some doubt; see the notes after the results.", "values": {"mean_charges_e": {"Sc": 2.24, "In": 0.98, "Cr": 1.59, "F": -0.8}, "mean_basin_volumes_Å3": {"Sc": 8.3, "In": 31.4, "Cr": 11.5, "F": 17.0}}, "structure": {"cell": {"a": 5.813, "b": 9.477, "c": 5.778, "beta": 91.19}, "sites": [["Sc", "2a", 0, 0, 0], ["In", "2b", 0, 0.6815, 0.5], ["Cr", "2a", 0, 0.3354, 0], ["F", "4c", 0.1276, 0.1732, 0.1802], ["F", "4c", 0.1447, 0.8662, 0.2223], ["F", "4c", 0.1945, 0.4795, 0.1631]], "relaxed_in": "r²SCAN+U (U = 1 eV on Cr)", "starting_structure": "a calculated one from the Alexandria database"}, "ground_state": {"method": "r²SCAN+U", "program": "our DFT code", "energy_above_hull_meV_per_atom": 119, "magnetic_order": "ferromagnetic", "kind_of_order_is_decided_in_this_method": false}, "notes_on_the_results": {"notes": ["The basins leave out 4% of the cell, where the density is under 0.001 electrons per bohr³.", "The remaining notes are on the crystal's structure and ground state.", "The magnetic order is undecided, since the lowest states are too close to rank with confidence."]}, "run_times": {"this_property": ["Our DFT code, r²SCAN+U single point with Bader charges (9 atoms, 288 k-points, spin-polarised): 36 s on 16 vCPUs (AMD EPYC)."]}}